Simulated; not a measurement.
{"formula": "VNiB", "space_group": "Cmcm", "property": "Bader charges", "method": {"name": "r²SCAN, with Bader's analysis of the density", "program": "our DFT code", "known_error": "In our tests on over 100 crystals, our DFT code's and VASP's mean charges of an element differed by 0.01 e in the median, and by about 0.3 e at most, in perchlorates, where our DFT code's match a calculation with all the electrons."}, "notes": ["A Bader charge is not an oxidation state: in a salt it's usually smaller, and in an alloy it also counts how the atoms share the space.", "Our own script averages the atoms' charges, and gives any maximum of the density on a bond between two like atoms of a non-metal or metalloid to those atoms.", "Electrons between the atoms, as in an electride, count as an atom's unless the density has a maximum there."], "values": {"mean_charges_e": {"V": 1.26, "Ni": -0.39, "B": -0.88}, "mean_basin_volumes_Å3": {"V": 8.4, "Ni": 11.8, "B": 8.2}}, "structure": {"cell": {"a": 3.043, "b": 12.727, "c": 2.934}, "sites": [["V", "4c", 0, 0.0939, 0.25], ["Ni", "4c", 0, 0.298, 0.25], ["B", "4c", 0, 0.4635, 0.25]], "relaxed_in": "r²SCAN", "starting_structure": "a calculated one, made by putting other elements into a structure from the Materials Project or the Crystallography Open Database and relaxing it with the learned potential PET-OMat"}, "ground_state": {"method": "r²SCAN", "program": "our DFT code", "energy_above_hull_meV_per_atom": 43, "magnetic_order": "none"}, "run_times": {"this_property": ["Our DFT code, r²SCAN single point with Bader charges (6 atoms, 1,584 k-points): 27 s on 4 vCPUs (Intel Xeon)."]}}